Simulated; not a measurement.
{"formula": "BeP", "space_group": "C2/m", "property": "Bader charges", "method": {"name": "r²SCAN, with Bader's analysis of the density", "program": "our DFT code", "known_error": "In our tests on over 100 crystals, our DFT code's and VASP's mean charges of an element differed by 0.01 e in the median, and by about 0.3 e at most, in perchlorates, where our DFT code's match a calculation with all the electrons."}, "notes": ["A Bader charge is not an oxidation state: in a salt it's usually smaller, and in an alloy it also counts how the atoms share the space.", "Our own script averages the atoms' charges, and gives any maximum of the density on a bond between two like atoms of a non-metal or metalloid to those atoms."], "caution": "The crystal's structure or ground state is in some doubt; see the notes after the results.", "structure": {"cell": {"a": 4.985, "b": 5.498, "c": 4.996, "beta": 119.49}, "sites": [["Be", "4g", 0, 0.2132, 0], ["P", "4i", 0.1729, 0, 0.7435]], "relaxed_in": "r²SCAN", "starting_structure": "a calculated one from the Alexandria database"}, "values": {"mean_charges_e": {"Be": 1.61, "P": -1.61}, "mean_basin_volumes_Å3": {"Be": 2.2, "P": 27.6}}, "ground_state": {"method": "r²SCAN", "program": "our DFT code", "energy_above_hull_meV_per_atom": 65, "magnetic_order": "none"}, "notes_on_the_results": {"notes": ["The remaining notes are on the crystal's structure and ground state.", "In r²SCAN, a gap as narrow as this crystal's is often half the real one, or less."]}, "run_times": {"this_property": ["Our DFT code, r²SCAN single point with Bader charges (4 atoms, 600 k-points): 7 s on 4 vCPUs (Intel Xeon)."]}}